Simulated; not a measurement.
{"formula": "MgCdTe2", "space_group": "Cm", "property": "surface energy and band edges", "of": {"face": "(2 0 -1)", "terminations": ["Cd, with Te at 0.38 Å and Cd at 1.48 Å beneath it as cut", "Te, with Mg at 0.33 Å, Te at 1.45 Å and Mg at 1.81 Å beneath it as cut"]}, "method": {"name": "r²SCAN+rVV10 on a slab", "program": "dft"}, "notes": ["The cut breaks 4.4 Cd–Te (2.82 to 2.83 Å) and 2.2 Mg–Te (2.78 Å) bonds per nm², for the two new faces together.", "The slab's two sides differ, so its energy and stress are their means, and any pair of numbers is in the order of the terminations.", "The slab is bare and stoichiometric. A learned potential (PET-OMat) chose its cut.", "The values leave out spin–orbit coupling.", "The remaining notes are on the crystal's structure and ground state.", "The gap in r²SCAN+rVV10 is typically 20 to 30% too narrow, by our tests.", "With spin–orbit coupling a gap in r²SCAN+rVV10 is usually too narrow, so it needn't be nearer the real one than the gap without."], "caution": "Some of these results are doubtful; see the notes after them.", "values": {"mean_surface_energy_J_per_m2": null, "ionisation_energy_eV": null, "electron_affinity_eV": null}, "structure": {"cell": {"a": 15.197, "b": 4.586, "c": 7.92, "beta": 100.07}, "sites": [["Mg", "2a", 0, 0, 0], ["Mg", "2a", 0.2507, 0, 0.7508], ["Cd", "2a", 0.5011, 0, 0.5003], ["Cd", "2a", 0.7504, 0, 0.2471], ["Te", "2a", 0.065, 0, 0.6922], ["Te", "2a", 0.3123, 0, 0.4398], ["Te", "2a", 0.5613, 0, 0.1826], ["Te", "2a", 0.814, 0, 0.9322]], "relaxed_in": "r²SCAN+rVV10", "starting_structure": "a calculated one from the Alexandria database", "slab": {"atoms": 32, "thickness_A": 23.8, "surface_cell": {"a": 4.59, "b": 10.23, "gamma": 77.0}}}, "ground_state": {"method": "r²SCAN+rVV10", "program": "dft", "energy_above_hull_meV_per_atom": 2, "magnetic_order": "none"}, "notes_on_the_results": {"notes": ["As cut, the slab has an electric field inside, from a polar cut or from charge that passes between its sides, and it wasn't relaxed. Another termination of this face needn't have one. Such a field tilts a slab's levels, and makes its energy depend on its thickness. So its figures are unreliable, and none is given as a value."], "on_the_method": {"known_error": "None applies, since it gives no value."}}, "run_times": {"this_property": ["The learned potential PET-OMat, first guess at the structure, which DFT may not use (8 atoms): 11 s on 4 vCPUs (AMD EPYC).", "The learned potential PET-OMat, screening and relaxations of candidate slabs, 5 runs (at most 128 atoms): from 26 s (1 face) to 2.9 min (16 faces) on 16 vCPUs (Intel Xeon), summing to 5.5 min.", "r²SCAN+rVV10 relaxation in a fixed cell, 6 runs (cell with vacuum): from 39 s (40 atoms, 4 k-points, 4 steps) to 1.7 min (64 atoms, 6 k-points, 5 steps) on 16 vCPUs (AMD EPYC), summing to 7.0 min.", "r²SCAN+rVV10 single point, 25 runs: from 12 s (16 atoms, 36 k-points) to 3.1 min (48 atoms, 42 k-points, cell with vacuum) on 16 vCPUs (AMD EPYC), summing to 27 min.", "r²SCAN+rVV10 single point, 5 runs: from 15 s (8 atoms, 55 k-points) to 41 s (40 atoms, 2 k-points, cell with vacuum) on 4 vCPUs (AMD EPYC), summing to 1.9 min.", "r²SCAN+rVV10 single point with band energies, 3 runs (64 atoms, cell with vacuum): from 2.2 min (5 k-points, bands at 13 k-points) to 3.6 min (6 k-points, bands at 17 k-points) on 16 vCPUs (AMD EPYC), summing to 9.0 min.", "r²SCAN+rVV10 single point with band energies, 2 runs (8 atoms, 36 k-points, bands at 1 k-point): 11 s each on 4 vCPUs (AMD EPYC).", "HSE06 single point with band energies (8 atoms, 36 k-points, bands at 1 k-point): 15 s on 16 vCPUs (AMD EPYC).", "HSE06 single point, 3 runs (40 atoms, cell with vacuum): from 67 s (2 k-points) to 2.3 min (3 k-points) on 16 vCPUs (AMD EPYC), summing to 4.7 min.", "Together these used 14 vCPU-hours.", "These runs were for 8 cuts of its faces together."]}}